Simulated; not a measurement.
{"formula": "MnIn2F8", "space_group": "C2/m", "property": "electric field gradients and quadrupole couplings", "method": {"name": "r²SCAN+U (U = 1.7 eV on Mn)", "program": "dft", "known_error": "In our tests on 74 crystals, none a known magnet or with a U, 83 quadrupole couplings lay typically 10% from the measured ones, but small ones can be far off, and in four salts with nearly degenerate d orbitals Fe's Mössbauer splittings were mostly 1.6 to 3 times too large."}, "notes": ["The gradients are for atoms at rest. Vzz is the tensor's principal value of largest size. A coupling is the size of eQVzz/h, for the isotope's tabulated quadrupole moment Q (Stone, IAEA, INDC(NDS)-0833, 2021). A site's number counts its element's sites in the structure's order.", "Spin–orbit coupling is left out, which can move the gradients at and beside In. In our tests it moved some heavy elements' by next to nothing, and Bi's in Bi₂Se₃ by over half.", "The gradients are those of the magnetic state, whose order, uneven filling of the orbitals or slight distortion can give a site a gradient or an asymmetry that the structure's symmetry forbids. Where it makes a site's atoms differ, the largest is given. An NQR line leaves out the hyperfine field of that order, which would split it.", "The remaining notes are on the crystal's structure and ground state.", "In our tests on five chlorides and bromides, the gap in r²SCAN with a U was up to 1.5 eV too narrow. We have tested no fluoride, whose gap may be several eV too narrow.", "r²SCAN+U can choose the wrong magnetic order, or give one to a crystal that really has none."], "caution": "Some of these results are doubtful; see the notes after them.", "values": {"sites": {"Mn": {"Vzz_1e21_V_per_m2": -5.61, "asymmetry": 0.95, "isotope": "55Mn", "quadrupole_coupling_size_MHz": 44.7, "highest_NQR_line_MHz": 11.9}, "In": {"Vzz_1e21_V_per_m2": -8.76, "asymmetry": 0.29, "Vzz_axis": "at 13° to its shortest bond (to F)", "isotope": "115In", "quadrupole_coupling_size_MHz": 164, "highest_NQR_line_MHz": 27.1}, "F1": {"Vzz_1e21_V_per_m2": 12.6, "asymmetry": 0.01}, "F2": {"Vzz_1e21_V_per_m2": 8.19, "asymmetry": 0.85}, "F3": {"Vzz_1e21_V_per_m2": -7.97, "asymmetry": 0.47}}}, "structure": {"cell": {"a": 8.867, "b": 6.678, "c": 5.153, "beta": 104.16}, "sites": [["Mn", "2a", 0, 0, 0], ["In", "4i", 0.3201, 0, 0.5631], ["F", "4i", 0.1661, 0, 0.7964], ["F", "4i", 0.4361, 0, 0.252], ["F", "8j", 0.1455, 0.1939, 0.2988]], "relaxed_in": "r²SCAN+U (U = 1.7 eV on Mn)", "starting_structure": "a calculated one from the Alexandria database"}, "ground_state": {"method": "r²SCAN+U", "program": "dft", "energy_above_hull_meV_per_atom": 21, "magnetic_order": "antiferromagnetic"}, "notes_on_the_results": {"notes": ["By Löwdin's projections, In's p orbital along the axis of Vzz holds 0.33 electrons, and the two across it 0.32 each on average. These counts move charge from anions to cations, so they compare only between sites with like neighbours, and to about 0.03 electron. In our tests an imbalance of under 0.2 electron followed the gradient poorly.", "Where the asymmetry is near 1, Vzz's sign and axis say little."]}, "run_times": {"this_property": ["r²SCAN+U single point with electric field gradients (22 atoms, 120 k-points, spin-polarised): 16 s on 16 vCPUs (AMD EPYC).", "r²SCAN+U single point (22 atoms, 120 k-points, spin-polarised): 29 s on 16 vCPUs (AMD EPYC).", "Together these used 12 vCPU-minutes."]}}